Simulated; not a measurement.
{"formula": "Eu4OBr6", "space_group": "P6_3mc", "property": "magnetic ground state among collinear orders", "method": {"name": "r²SCAN+rVV10", "program": "dft", "known_error": "On compounds whose moments are Eu's in our tests, it told rightly whether a magnet has a net moment or is an antiferromagnet in 40 of 65, gave a net moment to 25 of the 51 antiferromagnets, and gave moments to all 6 that have no magnetic order. Its competing phases and elements may have used one too. Put on one zero, their energies agreed within 0.13 meV per atom in nine of ten, but about one magnetic run in fifty ended in another state."}, "notes": ["The moments are spins alone, and a site's is that within a sphere whose radius is about 0.4 of its atom's shortest bond.", "A label such as Eu1 counts that element's sites, in the structure's order.", "r²SCAN can make the volume of a compound of divalent Eu 5% too small.", "r²SCAN puts europium's filled 4f states too high, so the real gap may be much wider than r²SCAN's."], "caution": "Some of these results are doubtful; see the notes after them.", "values": {"magnetic_order": "ferromagnetic", "kind_of_order_is_decided_in_this_method": true, "net_moment_μB_per_formula_unit": 28.0, "magnetisation_T": 1.07, "site_moments_μB": {"Eu1": 6.69, "Eu2": 6.7, "O": -0.08}, "list_of_orders": [{"order": "parallel spins", "energy_meV_per_magnetic_atom": 0}, {"order": "spins opposed in none of the Eu1–Eu2 pairs at 3.81 Å, all at 4.89 Å, half at 4.94 Å, 2/3 of the Eu2–Eu2 pairs at 5.85 Å, half at 6.35 Å and half of the Eu1–Eu1 pairs at 6.73 Å", "energy_meV_per_magnetic_atom": 2.3}, {"order": "spins opposed in 1/6 of the Eu1–Eu2 pairs at 3.81 Å, 1/6 at 4.89 Å, 1/6 at 4.94 Å, 1/3 of the Eu2–Eu2 pairs at 5.85 Å, 1/3 at 6.35 Å and none of the Eu1–Eu1 pairs at 6.73 Å", "energy_meV_per_magnetic_atom": 2.8}]}, "structure": {"cell": {"a": 9.734, "c": 7.421}, "sites": [["Eu", "2b", "1/3", "2/3", 0], ["Eu", "6c", 0.2002, 0.7998, 0.4151], ["O", "2b", "1/3", "2/3", 0.3149], ["Br", "6c", 0.1376, 0.8624, 0.028], ["Br", "6c", 0.4668, 0.5332, 0.7102]], "relaxed_in": "r²SCAN+rVV10", "starting_structure": "a measured one from the Crystallography Open Database"}, "ground_state": {"method": "r²SCAN+rVV10", "program": "dft", "energy_above_hull_meV_per_atom": 0}, "notes_on_the_results": {"notes": ["By their coarse meshes of k-points, the list's energies can be several meV off.", "The pairs that Br bridges at over 140° are Eu–Br–Eu at 5.85 to 6.73 Å (140 to 161°).", "This is the lowest state found from 29 collinear starts. The list's distances and energies, per Eu, are from rougher runs with fewer k-points, on the structure relaxed from parallel spins. With the full k-points, and relaxed only where that promised a gain, the best other state lies 2.3 meV per Eu higher. The list leaves out further states, from +2.8 up."]}}